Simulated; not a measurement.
{"formula": "V6O11F", "space_group": "Pm", "property": "relaxed structure and formation energy", "method": {"name": "r²SCAN+U (U = 1 eV on V)", "program": "dft", "known_error": "On oxides and halides with a U in our tests, it missed measured formation enthalpies by 0.03 eV per atom and volumes by 1% on average. Its competing phases and elements may have used any of our builds. Put on one zero, their energies agreed within 0.13 meV per atom in nine of ten, but about one magnetic run in fifty ended in another state."}, "notes": ["A learned potential took the relaxation's first steps, and DFT finished it. No distortion of lower symmetry was looked for, except any that an order of spins or orbitals brings, so the crystal may be unstable against one.", "The hull is built from a list of measured and predicted phases of these elements, in the same method. Most of those were relaxed by a learned potential and then loosely by DFT, which in a few left the potential's cell as it was.", "The energies of the metals with a U, and of O₂, F₂ and Cl₂, each have a shift that is fitted to measured formation enthalpies.", "In our tests on fluorides of Cr and Co, the method favoured the metal's higher valence by about 0.2 eV per metal atom, which bears on the energy above the hull.", "A label such as V1 counts that element's sites, in the structure's order.", "The formation energy is relative to V's fitted energy, O₂'s fitted energy and F₂'s fitted energy.", "In our tests on oxides, the gap in r²SCAN with a U missed measured ones by 0.5 eV on average, and was about as often too wide as too narrow.", "r²SCAN+U can choose the wrong magnetic order, or give one to a crystal that really has none.", "With a U, an order of the d orbitals can distort a crystal far more than it really does."], "caution": "Some of these results are doubtful; see the notes after them.", "values": {"formation_energy_eV_per_atom": -2.523, "energy_above_hull_meV_per_atom": 14, "band_gap_eV": 0.3, "density_g_per_cm3": 4.61, "volume_Å3_per_atom": 10.02, "magnetic_order": "ferromagnetic", "kind_of_order_is_decided_in_this_method": true, "net_moment_μB_per_formula_unit": 7.0, "dimensions_of_bonding": 3, "is_polar": true, "nearest_neighbours_Å": {"V–O": 1.75, "V–F": 2.02}, "neighbours": {"V1, V2, V5 and V6": "6 O at 1.75 to 2.09 Å [VO₆ octahedron, uneven bonds, angles 80 to 104°]", "V3": "4 O (1 at 1.84, 1 at 1.85 and 2 at 1.87 Å) and 2 F at 2.05 Å [VO₄F₂ octahedron, angles 80 to 106°]", "V4": "5 O (1 at 1.91, 2 at 1.96 and 2 at 1.97 Å) and 1 F at 2.02 Å [VO₅F octahedron, angles 81 to 99°]", "O1, O2, O3, O4, O5 and O6": "3 V at 1.84 to 2.00 Å", "O7 and O8": "3 V at 1.89 to 2.09 Å", "O9": "3 V (2 at 1.87 and 1 at 1.91 Å)", "O10 and O11": "3 V (1 at 1.75 to 1.76 and 2 at 2.07 to 2.08 Å)", "F": "3 V (1 at 2.02 and 2 at 2.05 Å)"}, "shortest_distances_of_other_pairs_Å": {"V–V": 2.98}, "lowest_mixture_of_other_formulas": [{"formula": "VO2", "space_group": "P2_1/c", "share_of_atoms": 0.5, "formation_energy_eV_per_atom": -2.465, "structure_is_from": "our own calculations"}, {"formula": "V3O5F", "space_group": "Pmn2_1", "share_of_atoms": 0.5, "formation_energy_eV_per_atom": -2.609, "structure_is_from": "the Materials Project"}], "energy_above_that_mixture_meV_per_atom": 14}, "structure": {"cell": {"a": 6.453, "b": 2.982, "c": 9.91, "beta": 108.92}, "sites": [["V", "1a", 0, 0, 0], ["V", "1a", 0.2791, 0, 0.6649], ["V", "1a", 0.6109, 0, 0.3324], ["V", "1b", 0.1408, 0.5, 0.3318], ["V", "1b", 0.5047, 0.5, 0.9973], ["V", "1b", 0.7777, 0.5, 0.6677], ["O", "1a", 0.068, 0, 0.1968], ["O", "1a", 0.198, 0, 0.4684], ["O", "1a", 0.4135, 0, 0.8671], ["O", "1a", 0.5502, 0, 0.138], ["O", "1a", 0.7374, 0, 0.5283], ["O", "1a", 0.8689, 0, 0.799], ["O", "1b", 0.1009, 0.5, 0.6697], ["O", "1b", 0.1818, 0.5, 0.9995], ["O", "1b", 0.4368, 0.5, 0.3331], ["O", "1b", 0.5034, 0.5, 0.6631], ["O", "1b", 0.7772, 0.5, 0.9994], ["F", "1b", 0.8287, 0.5, 0.3339]], "relaxed_in": "r²SCAN+U (U = 1 eV on V)", "before_relaxation": {"source": "a calculated one from the Alexandria database", "space_group": "Amm2", "cell": {"a": 3.045, "b": 19.114, "c": 6.489}, "sites": [["V", "2a", 0, 0, 0], ["V", "2b", 0.5, 0, 0.4725], ["V", "4d", 0, 0.1675, 0.4988], ["V", "4e", 0.5, 0.1659, 0.9981], ["O", "2a", 0, 0, 0.3007], ["O", "4d", 0, 0.1661, 0.202], ["O", "4d", 0, 0.1674, 0.7981], ["O", "4e", 0.5, 0.0673, 0.9935], ["O", "4e", 0.5, 0.0983, 0.5018], ["O", "4e", 0.5, 0.2328, 0.5004], ["F", "2a", 0, 0, 0.6852]]}}, "notes_on_the_results": {"notes": ["The crystal's relaxation began in space group Amm2 with 18 atoms in the primitive cell, and didn't keep that symmetry.", "Through their 6 O, V1, V2, V5 and V6 each share edges with 2 V, and corners with 8 V (V–O–V 128 to 134°). Through its 4 O and 2 F, V3 shares edges with 2 V, and corners with 8 V (V–O/F–V 127 to 133°). Through its 5 O and 1 F, V4 shares edges with 2 V, and corners with 8 V (V–O/F–V 127 to 133°).", "Another structure of this formula, one from the Materials Project in space group P1, lies 3 meV per atom below the crystal, which counts as a tie, and has nearly the same volume.", "Occupations of the d shells' natural orbitals, out of 1 for each spin, with U = 1 eV on V: V4, majority 0.89, 0.87, 0.28, 0.26, 0.17 and minority 0.25, 0.21, 0.10, 0.09, 0.08; V3, majority 0.98, 0.37, 0.29, 0.28, 0.27 and minority 0.30, 0.23, 0.19, 0.16, 0.08; V6, majority 0.96, 0.37, 0.29, 0.27, 0.26 and minority 0.29, 0.27, 0.18, 0.16, 0.08; V5, majority 0.97, 0.37, 0.29, 0.26 × 2 and minority 0.29, 0.27, 0.18, 0.16, 0.08. Other sites are left out.", "The electrons with a U may settle in several states, and this is the lowest that a search found in this cell. The orbitals with a U have less symmetry than the starting structure, and the atoms were free to follow.", "Whether the band gap is direct is left open, since the calculated cell is nearly 3 copies of a smaller one, whose bands it folds together."]}, "run_times": {"relaxation_and_ground_state": ["The learned potential PET-OMat, first guess at the structure, which DFT may not use (18 atoms): 8 s on 4 vCPUs (Intel Xeon).", "r²SCAN+U single point, 33 runs (18 atoms): from 13 s (30 k-points, spin-polarised, light settings) to 2.4 min (48 k-points, spin-polarised) on 4 vCPUs (Intel Xeon), summing to 22 min.", "r²SCAN+U single point, 35 runs (spin-polarised): from 9 s (36 atoms, 36 k-points, light settings) to 60 s (36 atoms, 108 k-points) on 16 vCPUs, summing to 14 min.", "r²SCAN+U search for the lowest filling of the orbitals, 3 runs (18 atoms, 18 k-points, spin-polarised, light settings): 25 s to 6.2 min each on 4 vCPUs (Intel Xeon), summing to 8.4 min.", "r²SCAN+U relaxation, 6 runs (spin-polarised): from 11 s (18 atoms, 120 k-points, 2 steps) to 98 s (36 atoms, 108 k-points, 6 steps) on 16 vCPUs, summing to 3.8 min.", "r²SCAN+U single point with band energies, 3 runs (18 atoms, 216 k-points, spin-polarised): from 15 s (bands at 51 k-points) to 31 s (bands at 207 k-points) on 16 vCPUs (AMD EPYC), summing to 68 s.", "Together these used 6.9 vCPU-hours."]}}